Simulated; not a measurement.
{"formula": "Al2TeO6", "space_group": "P4_2/mnm", "property": "band gap under pressure", "method": {"name": "r²SCAN, from cells of slightly less and more volume with the shape and atoms relaxed, at 0 K", "program": "dft", "known_error": "In our tests of r²SCAN on nine mostly stiff crystals without moments, the gap's dE/d ln V was on average 1.0 eV from the measured one and its dE/dP 7 meV per GPa, though a soft crystal's error per GPa can be many times that."}, "notes": ["The slopes leave out spin–orbit coupling, which can change them.", "The remaining notes are on the crystal's structure and ground state.", "The gap in r²SCAN is typically 20 to 30% too narrow, by our tests."], "structure": {"cell": {"a": 4.455, "c": 8.724}, "sites": [["Al", "4e", 0, 0, 0.335], ["Te", "2a", 0, 0, 0], ["O", "4f", 0.3066, 0.3066, 0], ["O", "8j", 0.3038, 0.3038, 0.332]], "relaxed_in": "r²SCAN", "starting_structure": "a guess, made by putting other elements into another crystal's structure, and relaxing or resizing it with learned potentials"}, "values": {"gap_slope_with_pressure_meV_per_GPa": 43.5, "gap_slope_with_log_volume_eV": -9.79, "least_direct_gap_slope_with_log_volume_eV": -9.79, "hydrostatic_bulk_modulus_GPa": 225}, "ground_state": {"method": "r²SCAN", "program": "dft", "energy_above_hull_meV_per_atom": 0, "band_gap_eV": 3.06, "band_gap_with_spin_orbit_eV": 3.07, "magnetic_order": "none"}, "notes_on_the_results": {"notes": ["With 2% less and more volume (steps of 0.02 in ln V), and the shape and atoms relaxed, the pressure changes by +4.72 and −4.29 GPa, which is a bulk modulus of 225 GPa. Each 1% of volume changes a by 0.38% and c by 0.23%.", "The r²SCAN gap changes by +199 meV when squeezed and by −193 meV when stretched, so dE/d ln V is −9.79 eV and dE/dP is 43.5 meV per GPa.", "The gap stays direct, so the least direct gap has nearly the same slope."]}, "run_times": {"this_property": ["r²SCAN relaxation in a fixed cell, 5 runs (18 atoms, 216 k-points): from 5 s (1 step) to 13 s (4 steps) on 16 vCPUs (AMD EPYC), summing to 41 s.", "r²SCAN single point with band energies, 3 runs (18 atoms, 75 k-points, bands at 30 k-points): 9 to 10 s each on 4 vCPUs (AMD EPYC), summing to 28 s.", "Together these used 13 vCPU-minutes."]}}